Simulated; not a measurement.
{"formula": "PdS2", "space_group": "P2_1/c", "property": "effective masses", "method": {"name": "r²SCAN+rVV10 without spin–orbit coupling or phonons, as the bare bands' conductivity masses, averaged over each edge's carriers at 300 K", "program": "The DFT code and BoltzTraP2 26.3.1"}, "notes": ["The layers lie in the bc plane.", "A carrier's mass is the harmonic mean over directions.", "The distance to the next band is the least at one k-point, among the states within 0.1 eV of the edge.", "Coordinates of k are in the reciprocal axes of the conventional cell."], "caution": "Some of these results are doubtful; see the notes after them.", "values": {"electron_mass_mₑ": 0.62, "electron_masses_by_direction_mₑ": {"at 14° from c": 0.39, "along b": 0.52, "at 14° from the normal to the bc plane": 2.8}, "electron_mass_within_layers_mₑ": 0.46, "electron_density_of_states_mass_mₑ": 2.0, "effective_density_of_conduction_states_at_300_K_per_cm3": 7e+19, "conduction_bottom_at": "near k = (0.22, 0.4, −0.55)", "distance_to_the_next_conduction_band_eV": 0.0, "hole_mass_mₑ": 1.2, "hole_masses_by_direction_mₑ": {"at 27° from the normal to the bc plane": 0.5, "along b": 3.1, "at 27° from c": 4.1}, "hole_mass_within_layers_mₑ": 2.2, "hole_density_of_states_mass_mₑ": 2.0, "effective_density_of_valence_states_at_300_K_per_cm3": 7.2e+19, "valence_top_at": "Γ", "distance_to_the_next_valence_band_eV": 0.89}, "structure": {"cell": {"a": 3.982, "b": 5.441, "c": 5.551, "beta": 107.61}, "sites": [["Pd", "2a", 0, 0, 0], ["S", "4e", 0.1681, 0.1035, 0.6464]], "relaxed_in": "r²SCAN+rVV10", "starting_structure": "a calculated one from the Alexandria database"}, "ground_state": {"method": "r²SCAN+rVV10", "program": "dft", "energy_above_hull_meV_per_atom": 0, "magnetic_order": "none"}, "notes_on_the_results": {"notes": ["The gap of these bands, 0.68 eV, is well under HSE06's with spin–orbit coupling, 1.49, so their edges may be other states than the real ones, or have other shapes.", "The remaining notes are on the crystal's structure and ground state.", "At its size, the gap in r²SCAN+rVV10 is typically 20 to 40% too narrow, by our tests, and can be under half the real one."], "on_the_method": {"known_error": "These bands' gap is far from HSE06's, which our tests don't cover, and a light band's mass can then be off by a factor of two or more."}}, "run_times": {"this_property": ["r²SCAN+rVV10 single point with band energies, 2 runs (6 atoms, 192 k-points): 10 s (bands at 1 k-point) and 14 s (bands at 135 k-points) on 4 vCPUs (AMD EPYC).", "r²SCAN+rVV10 single point with band energies, 4 runs (6 atoms, 192 k-points): from 7 s (bands at 289 k-points) to 7 s (bands at 320 k-points) on 16 vCPUs (AMD EPYC), summing to 28 s.", "BoltzTraP2, band interpolation and Boltzmann transport (6 atoms, 4 bands, 628 irreducible k-points): 9 s on 4 vCPUs (Intel Xeon).", "Together these used 9.7 vCPU-minutes."]}}